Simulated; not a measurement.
{"formula": "Li14Mn2Se9", "space_group": "P-3", "property": "band gap", "method": {"name": "HSE06, without phonons or spin–orbit coupling", "program": "dft", "known_error": "In our tests on eight chalcogenides of divalent manganese, HSE06 missed the measured gap by 0.3 eV on average, and was about 1 eV too narrow in the one oxide."}, "notes": ["Whether the gap is direct is judged in the zone of the magnetic cell, which is twice as large as the crystal's primitive cell and folds its bands.", "Excitations within a partly filled d shell can absorb light far below this gap.", "The remaining notes are on the crystal's structure and ground state.", "r²SCAN can choose the wrong magnetic order, or give one to a crystal that really has none."], "structure": {"cell": {"a": 7.396, "c": 10.37}, "sites": [["Li", "2c", 0, 0, 0.2503], ["Li", "6g", 0.0179, 0.3442, 0.0884], ["Li", "6g", 0.0332, 0.6745, 0.4109], ["Mn", "2d", "1/3", "2/3", 0.7453], ["Se", "1a", 0, 0, 0], ["Se", "2d", "1/3", "2/3", 0.9882], ["Se", "6g", 0.0236, 0.6867, 0.6621]], "relaxed_in": "r²SCAN", "starting_structure": "a calculated one from the Alexandria database"}, "values": {"band_gap_eV": 3.54, "gap_type": "indirect", "least_direct_gap_eV": 3.64}, "ground_state": {"method": "r²SCAN", "program": "dft", "energy_above_hull_meV_per_atom": 11, "band_gap_eV": 2.77, "magnetic_order": "antiferromagnetic"}, "run_times": {"this_property": ["HSE06 single point with band energies (50 atoms, 8 k-points, bands at 5 k-points, spin-polarised): 3.4 min on 32 vCPUs (Intel Xeon)."]}}